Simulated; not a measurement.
{"series": "Films of NiSb (space group P6_3/mmc) with diffuse faces", "what_changes": "the face and the current's direction", "about": "These values are gathered from the members' own records, and the series may have further members that aren't given here. A pair of members is compared in the methods that have both. The methods disagree on it if two put it in opposite orders, each by more than any stated margin, and it's otherwise too close to tell if one is within that margin. Signs are counted likewise. A percentage is null where the mean size is within the margin. Agreement between methods doesn't show that they're right.", "quantities": [{"quantity": "the resistivity at 10 nm and 295 K, in µΩ cm", "methods_and_checks": ["Plane-wave PAW DFT, on perfect crystals, each at its functional's own 0 K lattice. Each film or square line is a flawless single crystal at 295 K, with the bulk's bands, and with walls that are assumed to scatter every electron diffusely. Grain boundaries, liners, surface states and confinement are left out, so the narrowest widths only show that model's limit. It's solved in the relaxation-time approximation, in which each state takes the transport time of the nearest patch of the Fermi surface in the bulk's full Boltzmann solution for scattering by phonons. A mean is over 192 evenly spread orientations, as for long grains in series. This model passed its lab check on elemental metals' films. With diffuse faces the main method differed from 16 measured rises in resistivity of thin single-crystal films, of 6 elemental metals and nearly all from one laboratory, by 39% on average (12 too low), where our limit for passing is 50%, and gave about half of the one magnet's. It differed from 12 less certain values by a factor of 1.5 on average. An earlier study of this model missed a stricter limit on more films. Lines are unchecked. No compound has a firm check. The indices count a conventional cell whose a, b and c are 3.93, 3.93 and 5.12 Å."], "members": [{"member": "(0001), with the current along [11-20]", "r²SCAN": 15.0, "PBEsol": 14.6, "RPBE": 16.7, "r²SCAN with spin–orbit coupling": 15.4}, {"member": "(0001), with the current at right angles to [11-20]", "r²SCAN": 15.0, "PBEsol": 14.6, "RPBE": 16.7, "r²SCAN with spin–orbit coupling": 15.4}, {"member": "(10-10), with the current along [-12-10]", "r²SCAN": 12.3, "PBEsol": 12.3, "RPBE": 14.5, "r²SCAN with spin–orbit coupling": 12.7}, {"member": "(10-10), with the current at right angles to [-12-10]", "r²SCAN": 15.4, "PBEsol": 15.9, "RPBE": 18.4, "r²SCAN with spin–orbit coupling": 16.0}, {"member": "(11-20), with the current along [0001]", "r²SCAN": 15.8, "PBEsol": 16.4, "RPBE": 19.0, "r²SCAN with spin–orbit coupling": 16.4}, {"member": "(11-20), with the current at right angles to [0001]", "r²SCAN": 12.8, "PBEsol": 12.9, "RPBE": 15.3, "r²SCAN with spin–orbit coupling": 13.3}, {"member": "(10-11), with the current along [-12-10]", "r²SCAN": 12.9, "PBEsol": 12.9, "RPBE": 15.2, "r²SCAN with spin–orbit coupling": 13.3}, {"member": "(10-11), with the current at right angles to [-12-10]", "r²SCAN": 13.3, "PBEsol": 13.7, "RPBE": 16.1, "r²SCAN with spin–orbit coupling": 13.8}], "agreement": {"margin": 0.1, "all methods": {"on_each_member's_sign": {"agree": 8, "disagree": 0}, "on_each_pair's_order": {"agree": 26, "disagree": 0, "too_close_to_tell": 2}}, "PBEsol against r²SCAN": {"on_each_member's_sign": {"agree": 8, "disagree": 0}, "on_each_pair's_order": {"agree": 26, "disagree": 0, "too_close_to_tell": 2}, "mean_difference": 0.1, "mean_absolute_difference_as_percent_of_the_mean_size": 2.1, "mean_absolute_difference_in_changes_between_members_as_percent_of_their_mean_size": 28.1}, "RPBE against r²SCAN": {"on_each_member's_sign": {"agree": 8, "disagree": 0}, "on_each_pair's_order": {"agree": 26, "disagree": 0, "too_close_to_tell": 2}, "mean_difference": 2.42, "mean_absolute_difference_as_percent_of_the_mean_size": 17.2, "mean_absolute_difference_in_changes_between_members_as_percent_of_their_mean_size": 41.8}, "r²SCAN with spin–orbit coupling against r²SCAN": {"on_each_member's_sign": {"agree": 8, "disagree": 0}, "on_each_pair's_order": {"agree": 26, "disagree": 0, "too_close_to_tell": 2}, "mean_difference": 0.475, "mean_absolute_difference_as_percent_of_the_mean_size": 3.4, "mean_absolute_difference_in_changes_between_members_as_percent_of_their_mean_size": 6.2}}}]}